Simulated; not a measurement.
{"formula": "TaRuSb", "space_group": "F-43m", "property": "point defect", "of": {"defect": "Ta vacancy"}, "method": {"name": "r²SCAN supercell at one k-point, searched from several starting structures in PBEsol, corrected for its size, and set against HSE06's band edges", "program": "VASP 6.6.1, with our DFT code for the band edges and the permittivity, and pydefect 0.10.1 for the correction", "known_error": "This sort of defect wasn't checked systematically, but donors' levels deeper than 0.1 eV were 0.4 eV from measured ones on average, and anion vacancies' 0.6 eV; formation energies were 0.5 eV off for Schottky and Frenkel pairs, nearly all in halides, and a like calculation of neutral oxygen vacancies was 0.8 eV off."}, "caution": "Some of these results are doubtful; see the notes after them.", "values": {"host_band_gap_eV": 1.29, "stable_charges": null, "transition_levels": [{"charges": "+1/0", "above_valence_band_eV": 0.74, "below_conduction_band_eV": 0.56}, {"charges": "0/-1", "above_valence_band_eV": 0.74, "below_conduction_band_eV": 0.55}, {"charges": "-1/-2", "above_valence_band_eV": 0.74, "below_conduction_band_eV": 0.55}, {"charges": "-2/-3", "above_valence_band_eV": 0.89, "below_conduction_band_eV": 0.41}], "formation_energy_with_fermi_level_at_valence_band_top_eV": {"+1": 1.63, "0": 2.37, "-1": 3.11, "-2": 3.86, "-3": 4.74}, "formation_energy_with_fermi_level_in_mid_gap_eV": 2.28, "growth_for_these_energies": {"favours_the_defect": "most", "chemical_potentials_from_elements_at_0_K_eV": {"Ta": -0.92}, "in_equilibrium_with": ["solid RuSb₂ from the Materials Project", "solid Ta₃Ru₅ (structure by analogy)"]}, "opposite_growth": {"chemical_potentials_from_elements_at_0_K_eV": {"Ta": -0.1}, "in_equilibrium_with": ["solid Ta₃Ru from Alexandria", "solid Ta₃Sb from the Materials Project"], "adds_to_formation_energy_eV": 0.82}, "unpaired_electrons": {"+1": 0, "0": 1, "-1": 2, "-2": 3, "-3": 2}, "capture_of_a_carrier": {"charge_before": 0, "captures": "hole", "zero_phonon_line_eV": 0.74, "relaxation_energy_eV": 0.2, "mean_phonon_energy_meV": 21, "huang_rhys_factor": 9.6, "classical_barrier_to_nonradiative_capture_eV": 0.36, "emission_peak_if_radiative_eV": 0.54, "emission_width_at_300_K_eV": 0.25}}, "structure": {"cell": {"a": 6.153}, "sites": [["Ta", "4a", 0, 0, 0], ["Ru", "4c", 0.25, 0.25, 0.25], ["Sb", "4b", 0.5, 0.5, 0.5]], "relaxed_in": "r²SCAN", "starting_structure": "a calculated one from the Materials Project"}, "ground_state": {"method": "r²SCAN", "program": "our DFT code", "energy_above_hull_meV_per_atom": 0, "magnetic_order": "none"}, "notes_on_the_results": {"notes": ["Charges from +3 to −3 were calculated, in a supercell of 48 atoms whose images lie 10.7 Å apart. There, at one mean-value k-point, away from Γ, VASP relaxed 17 defect structures with PBEsol, and then, with r²SCAN, the best at each charge that the defect held. A relaxation stops, often at its first step in the second functional, once it is predicted to gain under 4 meV more in the first or 8 meV in the second, and that gain is counted. One that runs out of steps may have up to 50 meV left. The size correction (after Kumagai and Oba) uses a static permittivity of 30.", "Aligned by the mean electrostatic potential, HSE06's valence-band top lies 0.28 eV below r²SCAN's, and its conduction-band bottom 0.16 eV above r²SCAN's, whose gap is 0.86 eV with the supercell's settings. These values leave out spin–orbit coupling, which narrows the ground state's gap by 0.03 eV. Unless it is said below, a deep level stays put while those edges move, so its depth changes by that edge's shift.", "At a charge of +1, its 4 nearest Ru (at first 2.66 Å away) move about 0.05 Å inwards, and its 6 nearest Sb (at first 3.08 Å away) move about 0.05 Å outwards. At a charge of 0, with one unpaired electron and 43% of the atoms' spin on one Ru, its 4 nearest Ru (at first 2.66 Å away) move by under 0.05 Å on average, and its 6 nearest Sb (at first 3.08 Å away) move by under 0.05 Å on average. At a charge of −1, with two unpaired electrons and 65% of the atoms' spin on three Ru, its 4 nearest Ru (at first 2.66 Å away) move by under 0.05 Å on average, and its 6 nearest Sb (at first 3.08 Å away) move by under 0.05 Å on average. At a charge of −2, with three unpaired electrons and 62% of the atoms' spin on four Ru, its 4 nearest Ru (at first 2.66 Å away) move about 0.1 Å outwards, and its 6 nearest Sb (at first 3.08 Å away) move about 0.05 Å inwards. At a charge of −3, with two unpaired electrons and 45% of the atoms' spin on two Ru, its 4 nearest Ru (at first 2.66 Å away) move about 0.15 Å outwards, and its 6 nearest Sb (at first 3.08 Å away) move about 0.05 Å inwards.", "At a charge of 0 the defect can capture a hole from the valence-band top, which frees 0.74 eV. The atoms then move, by 2.3 amu^½ Å in mass-weighted distance, and give 0.20 eV to phonons, so the emission peaks at 0.54 eV. Of that relaxation, 0.05 eV is the correction for the cell's size, mostly for the ions' polarisation beyond it. The motion and its forces are only those within the cell. By the forces that set off that motion, the phonons' mean energy is 21 meV, and so the Huang–Rhys factor is 9.6. That makes the band 0.15 eV wide at half its height in the cold, and 0.25 eV at 300 K. The two states' parabolas cross 0.36 eV up, which is the classical barrier to capture without light. Any error in HSE06's gap passes into these energies. Stiff modes rule the phonons' mean energy, so the Huang–Rhys factor is a lower bound. In our tests in GaN, this method's emission peaks were 0.15 to 0.9 eV too low.", "A separate search, for the crystal's doping limits, found this defect lower, with a formation energy at the valence-band top of 5.62 eV at a charge of −4 and 6.52 eV at −5. So which charges are stable isn't settled, nor is any level or energy that this undercuts.", "These numbers aren't settled, and are only for information. The charges that came out stable are +1, 0, −1, −2 and −3.", "The charges 0, −1 and −2 are stable by 0.07 eV at most, which is within this method's error, so they may not all be stable. Each charge's spin was chosen in PBEsol, at a k-point that splits degenerate levels, so a higher one may be the true one.", "The remaining notes are on the crystal's structure and ground state.", "Without spin–orbit coupling, a narrow gap in r²SCAN of a compound of Sb, Te, Hg or Tl can be too wide as well as too narrow."]}, "run_times": {"this_property": ["Our DFT code, r²SCAN single point (3 atoms, 6×6×6 k-mesh): 5 s on 4 vCPUs (AMD EPYC).", "Our DFT code, HSE06 single point with band energies (3 atoms, 6×6×6 k-mesh, bands at 3 k-points): 19 s on 16 vCPUs (AMD EPYC).", "Our DFT code, r²SCAN single point with band energies (3 atoms, 7×7×7 k-mesh, bands at 4 k-points): 5 s on 4 vCPUs (AMD EPYC).", "Our DFT code, r²SCAN DFPT Γ-point phonons, permittivity and Born charges with their ground state (3 atoms, 6×6×6 k-mesh, further k-points of its own for the field's response): 13 s on 4 vCPUs (AMD EPYC).", "pydefect, finite-size charge corrections, 21 runs: 2 to 3 s each on 4 vCPUs (Intel Xeon), summing to 44 s.", "Its runs, timed or not, include those on the perfect crystal, and any on an element, but not those behind its hull of competing phases."]}}